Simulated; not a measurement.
{"formula": "LaMg11Ni", "space_group": "C2/m", "property": "optical response and colour of a metal", "method": {"name": "r²SCAN", "program": "dft", "known_error": "In our tests on 21 metals, its reflectance near 633 nm missed the measured one by 4 percentage points in the median, but by 19 to 28 in copper, TiN and AuAl₂, and in an earlier test by 38 in VN."}, "notes": ["The spectrum is that of independent particles, without local fields or spin–orbit coupling. The free electrons' damping isn't calculated, but taken as 0.1 eV. The transitions between bands are smeared by 0.1 eV, and their lifetimes, which would smooth peaks and dips, are left out.", "A reflectance is a flat surface's at normal incidence, and the colour is that of its mirror reflection in daylight. They and ε are means over polarisations. The film is free-standing and has that mean ε, and the sunlight is AM1.5G. The sphere is far smaller than the wavelength, and a value for a range is a mean over photon energy. The dip is the lowest clear local minimum from 390 to 750 nm, and its place is only rough.", "r²SCAN misplaces the f levels of La, so the transitions from or to them are unreliable.", "The lowest plasmon is taken as the first energy at which ε₁ rises through zero with an ε₂ under 2, or under 5 if that zero is sharp. The strongest peak of energy loss can lie far higher. Over 8 eV ε₁ often grazes zero, so the plasmon can be many eV wide, and another zero could have counted. Its energy hasn't been tested against measurement."], "values": {"unscreened_plasma_energy_of_free_electrons_eV": 3.75, "least_unscreened_plasma_energy_over_polarisations_eV": 3.3, "polarisation_of_plasmon_and_onset": "in the direction in which the crystal conducts best", "lowest_plasmon_eV": 11.25, "interband_onset_eV": null, "reflectance_percent": {"450 nm": 68, "550 nm": 72, "633 nm": 74, "650 nm": 74}, "permittivity_at_633_nm": {"ε1": -19, "ε2": 20}, "dip_in_reflectance": {"wavelength_nm": 470, "reflectance_percent": 68}, "interband_ε2": {"0.5 eV": 115, "0.75 eV": 60, "1 eV": 43, "1.25 eV": 39, "1.5 eV": 35, "2 eV": 19, "3 eV": 10, "5 eV": 1.9}, "plasmonic_quality_−ε1/ε2_at_633_nm": 0.93, "colour_CIELAB": {"L*": 88, "a*": 1, "b*": 3, "C*": 3}, "sunlight_absorbed_by_an_opaque_piece_percent": 27, "daylight_through_a_10_nm_film_percent": 23, "width_of_hyperbolic_range_eV": 0.0, "absorption_of_a_small_sphere_in_water_um2_per_um3": {"400 to 700 nm": 14, "700 to 1350 nm": 3.4}, "mean_interband_ε2_from_800_to_2500_nm": 53}, "structure": {"cell": {"a": 5.659, "b": 14.401, "c": 7.634, "beta": 110.09}, "sites": [["La", "2a", 0, 0, 0], ["Mg", "2c", 0, 0, 0.5], ["Mg", "4e", 0.25, 0.25, 0], ["Mg", "8j", 0.095, 0.3973, 0.2263], ["Mg", "8j", 0.1898, 0.1691, 0.3624], ["Ni", "2d", 0, 0.5, 0.5]], "relaxed_in": "r²SCAN", "starting_structure": "a calculated one from the Alexandria database"}, "ground_state": {"method": "r²SCAN", "program": "dft", "energy_above_hull_meV_per_atom": 33, "magnetic_order": "none"}, "notes_on_the_results": {"notes": ["The free electrons' plasma energy is 3.75 eV (4.3 at 4° from a, 3.6 nearly perpendicular to the ab plane and 3.3 along b). The plasmon is given for light polarised in the direction in which the crystal conducts best. With the transitions between bands, the lowest plasmon lies at 11.25 eV, where that polarisation's ε₁ rises through zero and ε₂, with the free electrons' part, is 0.19.", "For light polarised in the direction in which the crystal conducts best, the ε₂ of the transitions between bands is already over 1 at 0.3 eV, the lowest energy that is looked at, so no onset is given. A clear window, in which it stays under 1 just above the plasmon, is looked for only where the plasmon lies under 5 eV.", "At 633 nm, depending on the polarisation, the reflectance runs from 73 to 76%, a contrast of 3 points.", "The absorption of a small sphere of it in water has no strong, clear peak between 0.5 and 5 eV, but rises to 238 μm² per μm³ by 5 eV. The sphere's plasmon needs ε₁ near −3.5 and a small ε₂."]}, "run_times": {"this_property": ["r²SCAN single point with independent-particle optics (13 atoms, 240 k-points, 100 empty bands, k·p interpolation between the k-points): 16 min on 16 vCPUs (AMD EPYC)."]}}